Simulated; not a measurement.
{"property": "hyperfine couplings of a paramagnetic defect, as ESR and ENDOR would see them", "host": "wurtzite GaN", "formula": "GaN", "defect": "a vacancy of Ga next to an interstitial H", "symbol": "v_Ga–H_i", "charge": -1, "spin_S": "1/2", "method": "Every coupling is calculated by DFT, and not measured, in the plane-wave PAW program VASP 6.6.1 (a patched build), with the tensors as in Szász, Hornos, Marsman and Gali (Phys. Rev. B 88, 075202). Each is under its method's name: the screened hybrid HSE06; DD-PBE0, an unscreened hybrid with a share of 1/ε∞ = 0.184 of exact exchange (with ε∞ from r²SCAN in our DFT code); the meta-GGA r²SCAN; or the GGA PBEsol. With less exact exchange a trapped carrier tends to spread further. The cell has 156 sites, on r²SCAN's lattice from our DFT code, with the Γ point alone, a cutoff of 405 eV and the PAW files Ga_d_GW, H and N. The starting structure and the spin came from an earlier search over sites, shapes and spins, in r²SCAN and HSE06 in our DFT code. HSE06 relaxed it at that spin, aiming at forces under 0.05 eV/Å. Each method was then made self-consistent at that one structure and spin, from HSE06's orbitals. To show the one k-point's error, which is probably smaller in the hybrids, PBEsol was also run on a 2×2×2 Monkhorst–Pack mesh. The contact term includes VASP's perturbative term for the core's polarisation at N, which VASP finds with a GGA's potential in every method. It leaves out the frozen core's polarisation at Ga. The calculation is scalar-relativistic, with no spin–orbit coupling, and so has no g shift and no orbital term. It has no vibrations either. Nuclear spins, moments and abundances are from EasySpin's table, after Stone (IAEA INDC(NDS)-0658 and 0650).", "lab_check": "For nuclei other than transition-metal guests' own, the method passed its check against 73 measured couplings of 45 centres: HSE06's median error in a coupling's size was 7%, with 65 within 30%. DD-PBE0's was 7%, r²SCAN's 10% and PBEsol's 19%. HSE06's median error in 16 measured quadrupole couplings' sizes was 8%, and 58 of 71 centres had the point group of their source's model. Signs weren't checked, and many of the measured values were read from abstracts or from others' tables. Another 8 measured centres have no finished calculation.", "known_error": "In tests in HSE06 on a few centres, the largest coupling of the atom with the most spin changed by up to 7% in a cell twice as large (5 centres, in SiC, AlN, Si₃N₄ and HfO₂), by up to 3% with a higher cutoff and finer grids (9 centres), and by under 1% when relaxed further (10). In the first two of those tests, weaker couplings changed by up to 11% and 6%. All of those were at the Γ point. For five more centres in smaller cells of InGaZnO₄, In₂O₃ and ZnO, three of them at a mean-value point, the higher cutoff and finer grids changed none by over 4%. In narrower gaps the spin reaches further, and the errors are larger: for Se⁺ in Si, in PBEsol, 512 sites on a mesh changed the nearest Si's coupling by about 20%, and a weaker one by over a factor of two. Each PAW file was tested on a few small radicals or free ions, against all-electron X2C in PySCF in the same functional, with the coupling's operator by our own code. Each isotope below has VASP's error in a for the worst test with s-like spin, and for the worst with pure p or d spin, whose a comes from polarisation alone, where there was such a test. Those errors are percentages of the all-electron HSE06 value, and a positive one lies on the side away from zero. With p or d spin, much of r²SCAN's and PBEsol's difference from HSE06 in a is this error in the core's treatment, so b and the atoms' spins compare the functionals more fairly. The field gradients weren't tested in that way. Quadrupole couplings of B, Zn, Ga, Ge and In may be somewhat off. Searching 61 defects again, with three times the random moves, found a lower state at 7 of their 183 stable charges (4%).", "definitions": "Couplings are for H = S·A·I, with the state's whole spin S, and include the sign of the isotope's magnetic moment. The isotropic part a is the contact term. The axial part b is half of the dipolar principal value of largest size, so an axial tensor has a + 2b along its axis and a − b across it. At g = 2, 28.0 MHz splits a line by 1 mT. Vzz is the electric field gradient's principal value of largest size, and η is |Vxx − Vyy|/|Vzz|. In the methods other than HSE06, b and Vzz are from the principal values whose axes lie nearest to HSE06's. An atom's spin is the net spin, in electrons, of all the space that is nearer to it than to any other atom, so a vacancy's is shared among its neighbours. The parts by angular momentum are those within its PAW sphere, which misses much of a diffuse orbital and can take in some of a neighbour's. Places are in Å from the defect's middle. They and the axes are in the Cartesian frame of the primitive cell below. A small v is a vacancy.", "structure_in_HSE06": {"in_words": "One H lies between the sites, with 1 N at 1.03 Å. A 4-fold site of Ga is empty, 0.99 Å from the H.", "atoms_as_element_x_y_z_spin": ["H 0.42 -0.21 -0.15 0.01", "N 1.23 -0.74 -0.51 0.00", "N -0.42 2.14 -0.53 0.03", "N -0.42 0.18 2.20 0.03", "N -2.23 -0.84 -0.58 0.84", "Ga 2.78 0.23 0.16 0.00", "Ga 1.16 -0.70 -2.46 0.00", "Ga 1.17 -2.56 0.17 0.00"]}, "spin_on_all_atoms_by_element": {"HSE06": {"Ga": -0.01, "H": 0.01, "N": 1.01}, "DD-PBE0": {"Ga": -0.01, "H": 0.0, "N": 1.0}, "r²SCAN": {"Ga": -0.02, "H": 0.0, "N": 1.01}, "PBEsol": {"Ga": 0.01, "H": 0.0, "N": 0.99}, "PBEsol on the mesh": {"Ga": 0.01, "H": 0.01, "N": 0.99}}, "isotopes": {"¹H": {"I": "1/2", "γ/2π_MHz/T": 42.577, "natural_abundance_percent": 99.9885, "tests_on_radicals": {"with s-like spin": {"all_electron_a_in_HSE06_MHz": 1440, "VASP's_error_percent": {"HSE06": 0, "r²SCAN": 1, "PBEsol": 0}}}}, "¹⁴N": {"I": "1", "γ/2π_MHz/T": 3.078, "Q_barn": 0.02044, "natural_abundance_percent": 99.632, "tests_on_radicals": {"with s-like spin": {"all_electron_a_in_HSE06_MHz": 127, "VASP's_error_percent": {"HSE06": 2, "r²SCAN": 13, "PBEsol": 5}}, "with pure p spin": {"all_electron_a_in_HSE06_MHz": 26.2, "VASP's_error_percent": {"HSE06": 6, "r²SCAN": 67, "PBEsol": 22}}, "VASP's_error_in_b_in_HSE06_percent": 3}}, "⁶⁹Ga": {"I": "3/2", "γ/2π_MHz/T": 10.248, "Q_barn": 0.171, "natural_abundance_percent": 60.108, "tests_on_radicals": {"with s-like spin": {"all_electron_a_in_HSE06_MHz": 1783, "VASP's_error_percent": {"HSE06": -1, "r²SCAN": -3, "PBEsol": 0}}, "with pure p spin": {"all_electron_a_in_HSE06_MHz": -310, "VASP's_error_percent": {"HSE06": 22, "r²SCAN": 31, "PBEsol": 5}}, "VASP's_error_in_b_in_HSE06_percent": -2}}}, "about_the_shells": "No symmetry was imposed on the runs. The approximate point group has those of the crystal's operations that keep the nearby atoms within 0.07 Å (0.2 Å in a flexible network, if its bonds match), and the main spins and their couplings within 15%, in HSE06 or on a mesh if one was run. Spins and tensors are averaged over it, since the supercell and its k-point often have less symmetry than the defect. Where they split like nuclei by more than that, the group found is too low. A shell is the nuclei of one element that lie about as far from the defect's middle and whose principal values match within about 5% of the largest, by symmetry or by chance. Its values are their mean, and its place, neighbours and axis are those of one of them. Only the defect's own atoms, those with the most spin and the most strongly coupled are given, and none that lies nearly as close to the defect's image in the next cell. The values are for one frozen structure, whose spin can be gathered on fewer atoms than ESR finds. A real centre that hops or tunnels between like distortions shows their average, and one on another of the host's sites may differ.", "approximate_point_group": "C1", "shells": [{"nucleus": "¹H", "count": 1, "role": "the defect's own", "place_Å": "0.42 -0.21 -0.15", "from_the_nearest_atom_with_the_most_spin_Å": 2.76, "neighbours": "1 N at 1.03 Å", "spin_on_each_atom": {"HSE06": 0.005, "DD-PBE0": 0.004, "r²SCAN": 0.003, "PBEsol": 0.004, "PBEsol on the mesh": 0.005}, "isotropic_a_MHz": {"HSE06": 0.41, "DD-PBE0": 0.39, "r²SCAN": 0.52, "PBEsol": -0.08, "PBEsol on the mesh": 0.01}, "axial_b_MHz": {"HSE06": 3.74, "DD-PBE0": 3.52, "r²SCAN": 3.24, "PBEsol": 2.27, "PBEsol on the mesh": 2.24}, "principal_values_in_HSE06_MHz": [7.89, -3.53, -3.13], "axis_of_b_in_HSE06": "0.97 0.19 0.14"}, {"nucleus": "¹⁴N", "count": 1, "role": "the one with the most spin in HSE06", "place_Å": "-2.23 -0.84 -0.58", "neighbours": "3 Ga at 1.93 to 1.94 Å", "spin_on_each_atom": {"HSE06": 0.838, "DD-PBE0": 0.805, "r²SCAN": 0.77, "PBEsol": 0.601, "PBEsol on the mesh": 0.602}, "spin_in_its_sphere_in_HSE06": {"s": 0.023, "p": 0.537}, "isotropic_a_MHz": {"HSE06": 35.8, "DD-PBE0": 32.5, "r²SCAN": 57.7, "PBEsol": 21.9, "PBEsol on the mesh": 22.2}, "core's_part_of_a_in_HSE06_MHz": -39.0, "axial_b_MHz": {"HSE06": 38.3, "DD-PBE0": 37.1, "r²SCAN": 35.9, "PBEsol": 27.4, "PBEsol on the mesh": 27.4}, "principal_values_in_HSE06_MHz": [112, -2.53, -2.46], "axis_of_b_in_HSE06": "0.81 0.49 0.33", "quadrupole_coupling_eQVzz/h_MHz": {"HSE06": 4.22, "DD-PBE0": 3.97, "r²SCAN": 3.63, "PBEsol": 2.2, "PBEsol on the mesh": 2.18}, "η_in_HSE06": 0.04}, {"nucleus": "⁶⁹Ga", "count": 1, "place_Å": "-2.01 -2.59 0.18", "from_the_nearest_atom_with_the_most_spin_Å": 1.93, "neighbours": "4 N at 1.93 to 1.95 Å", "spin_on_each_atom": {"HSE06": -0.004, "DD-PBE0": -0.004, "r²SCAN": -0.006, "PBEsol": -0.001, "PBEsol on the mesh": -0.001}, "spin_in_its_sphere_in_HSE06": {"s": -0.006, "p": -0.011, "d": 0.009}, "isotropic_a_MHz": {"HSE06": -103, "DD-PBE0": -97.9, "r²SCAN": -103, "PBEsol": -77.9, "PBEsol on the mesh": -74.9}, "axial_b_MHz": {"HSE06": 1.01, "DD-PBE0": 0.9, "r²SCAN": 0.85, "PBEsol": 0.69, "PBEsol on the mesh": 0.52}, "principal_values_in_HSE06_MHz": [-104, -103, -101], "axis_of_b_in_HSE06": "0.74 -0.38 0.56", "quadrupole_coupling_eQVzz/h_MHz": {"HSE06": 11.7, "DD-PBE0": 11.6, "r²SCAN": 11.2, "PBEsol": 10.6, "PBEsol on the mesh": 10.5}, "η_in_HSE06": 0.22}, {"nucleus": "⁶⁹Ga", "count": 1, "place_Å": "-3.63 0.25 0.18", "from_the_nearest_atom_with_the_most_spin_Å": 1.93, "neighbours": "4 N at 1.93 to 1.96 Å", "spin_on_each_atom": {"HSE06": -0.005, "DD-PBE0": -0.005, "r²SCAN": -0.007, "PBEsol": -0.003, "PBEsol on the mesh": -0.003}, "spin_in_its_sphere_in_HSE06": {"s": -0.006, "p": -0.012, "d": 0.009}, "isotropic_a_MHz": {"HSE06": -99.9, "DD-PBE0": -94.8, "r²SCAN": -99.0, "PBEsol": -75.2, "PBEsol on the mesh": -74.7}, "axial_b_MHz": {"HSE06": 0.93, "DD-PBE0": 0.88, "r²SCAN": 1.16, "PBEsol": 1.43, "PBEsol on the mesh": 1.29}, "principal_values_in_HSE06_MHz": [-101, -101, -98.0], "axis_of_b_in_HSE06": "0.53 0.70 0.48", "quadrupole_coupling_eQVzz/h_MHz": {"HSE06": 13.6, "DD-PBE0": 13.5, "r²SCAN": 13.1, "PBEsol": 12.6, "PBEsol on the mesh": 12.5}, "η_in_HSE06": 0.23}, {"nucleus": "⁶⁹Ga", "count": 1, "place_Å": "-2.01 -0.70 -2.50", "from_the_nearest_atom_with_the_most_spin_Å": 1.94, "neighbours": "4 N at 1.92 to 1.95 Å", "spin_on_each_atom": {"HSE06": -0.002, "DD-PBE0": -0.002, "r²SCAN": -0.004, "PBEsol": 0.001, "PBEsol on the mesh": 0.001}, "spin_in_its_sphere_in_HSE06": {"s": -0.005, "p": -0.011, "d": 0.01}, "isotropic_a_MHz": {"HSE06": -95.7, "DD-PBE0": -91.2, "r²SCAN": -97.0, "PBEsol": -72.5, "PBEsol on the mesh": -71.3}, "axial_b_MHz": {"HSE06": 3.39, "DD-PBE0": 3.34, "r²SCAN": 3.15, "PBEsol": 3.11, "PBEsol on the mesh": 3.09}, "principal_values_in_HSE06_MHz": [-101, -97.4, -88.9], "axis_of_b_in_HSE06": "0.70 0.41 -0.58", "quadrupole_coupling_eQVzz/h_MHz": {"HSE06": 11.1, "DD-PBE0": 10.6, "r²SCAN": 9.83, "PBEsol": 8.25, "PBEsol on the mesh": 8.27}, "η_in_HSE06": 0.9}, {"nucleus": "¹⁴N", "count": 1, "place_Å": "-3.61 -3.47 -0.49", "from_the_nearest_atom_with_the_most_spin_Å": 2.98, "neighbours": "4 Ga at 1.95 to 1.96 Å", "spin_on_each_atom": {"HSE06": 0.039, "DD-PBE0": 0.041, "r²SCAN": 0.043, "PBEsol": 0.045, "PBEsol on the mesh": 0.042}, "spin_in_its_sphere_in_HSE06": {"s": 0.002, "p": 0.028}, "isotropic_a_MHz": {"HSE06": 4.77, "DD-PBE0": 4.4, "r²SCAN": 5.26, "PBEsol": 3.44, "PBEsol on the mesh": 3.8}, "core's_part_of_a_in_HSE06_MHz": -2.11, "axial_b_MHz": {"HSE06": 2.22, "DD-PBE0": 2.33, "r²SCAN": 2.44, "PBEsol": 2.39, "PBEsol on the mesh": 2.24}, "principal_values_in_HSE06_MHz": [9.2, 2.55, 2.55], "axis_of_b_in_HSE06": "0.58 0.81 0.05", "quadrupole_coupling_eQVzz/h_MHz": {"HSE06": 0.08, "DD-PBE0": 0.09, "r²SCAN": 0.09, "PBEsol": 0.08, "PBEsol on the mesh": 0.07}}, {"nucleus": "⁶⁹Ga", "count": 1, "caution": "Some of these results are doubtful; see the notes after them.", "place_Å": "-6.80 0.21 0.15", "from_the_nearest_atom_with_the_most_spin_Å": 4.74, "neighbours": "4 N at 1.94 to 1.95 Å", "spin_on_each_atom": {"HSE06": 0.003, "DD-PBE0": 0.003, "r²SCAN": 0.003, "PBEsol": 0.003, "PBEsol on the mesh": 0.003}, "spin_in_its_sphere_in_HSE06": {"p": 0.002, "d": 0.001}, "isotropic_a_MHz": {"HSE06": 5.24, "DD-PBE0": 5.27, "r²SCAN": 4.74, "PBEsol": 5.77, "PBEsol on the mesh": 1.75}, "axial_b_MHz": {"HSE06": 1.74, "DD-PBE0": 1.81, "r²SCAN": 1.82, "PBEsol": 1.67, "PBEsol on the mesh": 1.94}, "principal_values_in_HSE06_MHz": [8.71, 3.55, 3.44], "axis_of_b_in_HSE06": "0.78 -0.53 -0.33", "quadrupole_coupling_eQVzz/h_MHz": {"HSE06": 2.31, "DD-PBE0": 2.27, "r²SCAN": 2.31, "PBEsol": 2.4, "PBEsol on the mesh": 2.48}, "η_in_HSE06": 0.8, "notes_on_the_results": {"caution": ["Between the one k-point and the mesh, PBEsol differs by over a third in this shell's largest hyperfine coupling, so every method is rough there."]}}, {"nucleus": "¹⁴N", "count": 1, "place_Å": "-5.21 -0.71 -0.49", "from_the_nearest_atom_with_the_most_spin_Å": 2.98, "neighbours": "4 Ga at 1.95 to 1.96 Å", "spin_on_each_atom": {"HSE06": 0.034, "DD-PBE0": 0.035, "r²SCAN": 0.036, "PBEsol": 0.036, "PBEsol on the mesh": 0.037}, "spin_in_its_sphere_in_HSE06": {"s": 0.002, "p": 0.025}, "isotropic_a_MHz": {"HSE06": 4.43, "DD-PBE0": 4.1, "r²SCAN": 4.71, "PBEsol": 3.11, "PBEsol on the mesh": 3.28}, "core's_part_of_a_in_HSE06_MHz": -1.82, "axial_b_MHz": {"HSE06": 1.95, "DD-PBE0": 2.03, "r²SCAN": 2.08, "PBEsol": 1.94, "PBEsol on the mesh": 1.99}, "principal_values_in_HSE06_MHz": [8.33, 2.49, 2.48], "axis_of_b_in_HSE06": "0.99 0.11 0.05", "quadrupole_coupling_eQVzz/h_MHz": {"HSE06": -0.07, "DD-PBE0": -0.07, "r²SCAN": -0.08, "PBEsol": -0.11, "PBEsol on the mesh": -0.1}}], "agreement_between_methods": {"about": "Each is against HSE06. The overlap is 1 − Σ|s − s′|/Σ(|s| + |s′|) over all atoms, and is 1 where their spins are the same. The counts and the mean are over the shells above that have a principal value of 5 MHz or more in HSE06, and the mean is of the changes' sizes, in the principal value whose axis lies nearest to that of HSE06's largest.", "DD-PBE0": {"overlap_of_the_atoms'_spins": 0.97, "shells_with_the_same_sign_of_a": "8 of 8", "same_strongest_shell": true, "mean_change_in_the_largest_principal_value_percent": 4}, "r²SCAN": {"overlap_of_the_atoms'_spins": 0.93, "shells_with_the_same_sign_of_a": "8 of 8", "same_strongest_shell": true, "mean_change_in_the_largest_principal_value_percent": 6}, "PBEsol": {"overlap_of_the_atoms'_spins": 0.77, "shells_with_the_same_sign_of_a": "7 of 8", "same_strongest_shell": false, "mean_change_in_the_largest_principal_value_percent": 22}}, "host_crystal": {"space_group": "P6_3mc", "primitive_cell_Å": ["3.1839 0.0000 0.0000", "-1.5920 2.7574 0.0000", "0.0000 0.0000 5.1846"], "supercell_matrix": [[3, -1, 1], [-2, -3, 2], [1, -2, -2]], "nearest_image_Å": 12.6}, "run_times": ["a rough start in PBEsol or PBEsol+U, an HSE06 relaxation, and the couplings in HSE06 and then in the three other methods, and in PBEsol on a mesh, in VASP (156 atoms): 6,952 s on 32 vCPUs (Intel Xeon)."]}